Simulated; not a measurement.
{"formula": "HfCuAu", "space_group": "P4/mmm", "property": "optical response and colour of a metal", "method": {"name": "r²SCAN", "program": "dft", "known_error": "In our tests on 21 metals, its reflectance near 633 nm missed the measured one by 4 percentage points in the median, but by 19 to 28 in copper, TiN and AuAl₂, and in an earlier test by 38 in VN."}, "notes": ["The spectrum is that of independent particles, without local fields or spin–orbit coupling. The free electrons' damping isn't calculated, but taken as 0.1 eV. The transitions between bands are smeared by 0.1 eV, and their lifetimes, which would smooth peaks and dips, are left out.", "A reflectance is a flat surface's at normal incidence, and the colour is that of its mirror reflection in daylight. They and ε are means over polarisations. The film is free-standing and has that mean ε, and the sunlight is AM1.5G. The sphere is far smaller than the wavelength, and a value for a range is a mean over photon energy.", "r²SCAN puts the filled d bands of Cu and Au too high, so any transitions from them begin too low, in a true metal by some tenths of an eV. These are the figures of the magnetic order that is given, and can change much with that order. The plasma energy and colour can be far off if the moments are false.", "The lowest plasmon is taken as the first energy at which ε₁ rises through zero with an ε₂ under 2, or under 5 if that zero is sharp. The strongest peak of energy loss can lie far higher. Over 8 eV ε₁ often grazes zero, so the plasmon can be many eV wide, and another zero could have counted. Its energy hasn't been tested against measurement."], "caution": "The crystal's structure or ground state is in some doubt; see the notes after the results.", "values": {"unscreened_plasma_energy_of_free_electrons_eV": 3.15, "least_unscreened_plasma_energy_over_polarisations_eV": 2.44, "polarisation_of_plasmon_and_onset": "across c", "lowest_plasmon_eV": 11.51, "interband_onset_eV": null, "reflectance_percent": {"450 nm": 48, "550 nm": 50, "633 nm": 51, "650 nm": 50}, "permittivity_at_633_nm": {"ε1": 7.5, "ε2": 22}, "interband_ε2": {"0.5 eV": 31, "0.75 eV": 30, "1 eV": 34, "1.25 eV": 25, "1.5 eV": 20, "2 eV": 21, "3 eV": 14, "5 eV": 11}, "colour_CIELAB": {"L*": 76, "a*": 0, "b*": 2, "C*": 2}, "sunlight_absorbed_by_an_opaque_piece_percent": 48, "daylight_through_a_10_nm_film_percent": 23, "width_of_hyperbolic_range_eV": 0.0, "absorption_of_a_small_sphere_in_water_um2_per_um3": {"400 to 700 nm": 13, "700 to 1350 nm": 5.2}, "mean_interband_ε2_from_800_to_2500_nm": 28}, "structure": {"cell": {"a": 3.404, "c": 8.638}, "sites": [["Hf", "1a", 0, 0, 0], ["Hf", "1d", 0.5, 0.5, 0.5], ["Cu", "2g", 0, 0, 0.3375], ["Au", "2h", 0.5, 0.5, 0.1804]], "relaxed_in": "r²SCAN", "starting_structure": "a calculated one from the Open Quantum Materials Database"}, "ground_state": {"method": "r²SCAN", "program": "dft", "energy_above_hull_meV_per_atom": 66, "magnetic_order": "ferrimagnetic", "kind_of_order_is_decided_in_this_method": false}, "notes_on_the_results": {"notes": ["The free electrons' plasma energy is 3.15 eV (3.4 across c and 2.4 along c). The plasmon is given for light polarised across c, where the crystal conducts best. That polarisation's ε₁ first rises through zero at 0.71 eV, but with an ε₂ of 32 that is too damped to count as a plasmon. The lowest zero that is sharp, or has little loss, is the plasmon at 11.51 eV.", "Up to 8 eV, the mean ε₂ of the transitions between bands has a local peak of 34 at 1.0 eV. For light polarised across c, the ε₂ of the transitions between bands is already over 1 at 0.3 eV, the lowest energy that is looked at, so no onset is given. A clear window, in which it stays under 1 just above the plasmon, is looked for only where the plasmon lies under 5 eV.", "The absorption of a small sphere of it in water has no strong, clear peak between 0.5 and 5 eV, but rises to 47 μm² per μm³ by 5 eV. The sphere's plasmon needs ε₁ near −3.5 and a small ε₂.", "From 2.78 eV to 3.66 eV, ε₁ is negative for one polarisation and positive for another, and that is the widest of several such stretches. But to count as hyperbolic it has to be larger in size than ε₂ in both, and no such range is 0.05 eV wide. Within that stretch it comes nearest at 3.24 eV, where ε is 5.9 + 12i across c and −6.3 + 13i along c.", "The remaining notes are on the crystal's structure and ground state.", "The magnetic order is undecided, since a rougher run with opposed spins, which are slight within the atomic spheres, ended near or below parallel spins and wasn't followed up. DFT often gives a metal weak moments that the real one lacks, so this one's may not be real."]}, "run_times": {"this_property": ["r²SCAN single point with independent-particle optics (6 atoms, 800 k-points, 400-point k-mesh for the optics, 107 bands, k·p interpolation between the k-points, spin-polarised): 2.2 min on 4 vCPUs (Intel Xeon)."]}}